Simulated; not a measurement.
{"what": "The least recoil energy that knocks Si off a surface, as in sputtering and in the ion step of plasma atomic layer etching", "surface": "a rearranged form of amorphous Si₃N₄ with NH₂ and NH, then modified (added HF: 8 in the cell, or 6.9 per nm²)", "kick": "It's given to the Si atom, and not to the ligands that hang on it, along the outward normal.", "series": "Other records change the material, its ending, the modifier, its coverage, the kicked atoms or the angle.", "method": "Born–Oppenheimer molecular dynamics in plane-wave PAW DFT, with r²SCAN in VASP, a cutoff of 400 eV and no dipole correction. It has Γ alone, Gaussian smearing of 0.08 eV, whose free energy it follows, and the PAW files F, H, N and Si.", "search": "The kicked atoms are given one common velocity, and the rest start still, at 0 K. Velocity Verlet moves them on VASP's forces, with no thermostat and a time step that keeps each move under about 0.1 Å. As bonds stretch, the electrons are solved again from spin-polarised starts, and a lower state is taken. A trial near the threshold then goes back to about where that state became the lower. The energy that it still gains is added to the outward motion of the kicked atoms and their ligands. A trial ends once the leading atom has turned back, or has come clear, with whatever it carries, by 2.5 Å more than the covalent radii's sum and at least 4 Å, or by 0.8 Å less once it's over the whole slab and pulled by under 0.2 eV/Å. One that does neither in 1.6 ps or 700 steps, or that nears the slab's next image, counts as not leaving. One that is clear counts as leaving if it has energy to spare. That is its kinetic energy along the normal, less the binding that remains and the numerical drift of the total energy, of which a hot molecule, or one with atoms that weren't kicked, is charged only its rise's share. The binding comes from the slab and the fragment calculated apart, each neutral and as it stands. Kicks are tried until one that takes it off and one that doesn't lie within 6%. That assumes that a stronger kick never does less, which can fail where the atom runs into others or can take them with it. Where that seemed likely, a weaker kick was tried too.", "limits": "This is one site and one direction, and counts only the first flight. What leaves is taken to be neutral, and the electrons stay in their lowest state that was found. Their total spin is free to change, which a real flight may be too quick for, and would then cost more. There are no vibrations, which would spread the threshold, and no spin–orbit coupling, which would lower it for a heavy open-shell atom. It isn't the ion energy at which sputtering begins, since an ion passes on only part of its energy, and that has to be turned outwards.", "check_against_measurements": "Three thresholds in r²SCAN were checked against electron-beam damage. A threshold's largest part is the energy to free an atom, which was checked by 24 elements' cohesive energies, without zero-point or spin–orbit terms. In r²SCAN those are a mean of 0.36 eV (6%) off, and the differences between elements 0.51 eV (25%), of which 94% have the right sign. The three thresholds meet the marks that were set beforehand, and those differences miss theirs, of 20%. Neither check has a surface of this sort, so it's unchecked.", "slab": "F₈H₃₆N₄₆Si₃₁, over 116 Å². The slab was cut from a glass that learned NEP potentials quenched from the melt, and that r²SCAN+rVV10 relaxed to zero stress. Its lower part is held, and the cut bonds there are capped with H. The learned PET-MAD-S 1.6 annealed both the glass and the slab's top, and r²SCAN+rVV10 then chose among several forms. This is one patch of 1.2 nm² of one glass, whose sites differ from each other and from other patches'. Its top has tetrahedra that share an edge, which may be unusually reactive. All that, and any count in its name, describes the surface as it was first made. A further search with nothing added, on learned potentials and then in DFT, found a rearranged form, which is the start here. Its energy against the first, in eV a cell, is -0.89 in r²SCAN+rVV10, -1.07 in RPBE and -0.80 in rev-vdW-DF2. Back bonds broken: 3 Si–N. New ones: 2 Si–N. It has 2 more NH and 1 fewer NH₂. Pairs of tetrahedra that share an edge, which may be unusually reactive: 6, against 5 at first. A real surface needn't have this form. The modified layer is the lowest, in r²SCAN+rVV10 in our DFT code, of those that learned potentials proposed after 12,065 trial structures. A plasma leaves a layer that is less ordered, and often thicker. Its lattice is r²SCAN+rVV10's, from our DFT code. Its free atoms were relaxed in r²SCAN in VASP, to a largest force of 0.04 eV/Å.", "threshold_in_r²SCAN": {"eV": 20.7, "between_eV": [20.37, 20.98], "found": "where the spare energy vanishes, by interpolation", "the_Si_leaves_just_above_it_as": "SiF₃, so stretched that it may come apart"}, "doubts": ["Some of these results are doubtful; see the notes after them."], "the_kicked_atoms": {"about": "In r²SCAN, before the kick. Bonds are judged by distance, up to 1.25 times the covalent radii's sum, but none is counted between a compound's cations, and only one for an H on a non-metal. Bader's charges scatter by about 0.1 e between like atoms.", "kicked_mass_Da": 28.1, "depth_of_the_Si_under_the_highest_atom_Å": 3.41, "bonds_to_the_rest_Å": {"Si–N": [1.69, 1.7], "Si–F": [1.58, 1.59]}, "in_the_way": "Going straight, a kicked Si would pass 1.18 Å from F 73. They're 1.58 Å apart at rest, and their covalent radii sum to 1.68. That atom is carried off too.", "Bader_charges_e": {"the_kicked_Si": 3.18, "mean_of_the_atoms_that_hold_it": {"F": -0.84, "N": -2.15}}, "the_slab's_gap_on_these_k_points_eV": 4.42}, "frozen_removal_energy": {"about": "The energy to take the kicked atoms far away with every atom frozen, theirs and the slab's, as single points on the r²SCAN structure. The slab and the free atoms are each neutral, and each the lowest that a few starting spins led to. The other methods start from r²SCAN's electronic states, and only rVV10 has long-range dispersion. Nothing relaxes, so it's more than a desorption energy.", "eV": {"r²SCAN": 20.28, "r²SCAN+rVV10": 20.44, "PBEsol": 20.15, "RPBE": 18.36, "HSE06": 20.66}, "the_methods": "agree that it costs energy", "spread_eV": 2.29, "spread_%_of_r²SCAN's": 11.3, "moments_in_r²SCAN_μB": {"free Si": 2, "the slab that is left": 4.0}}, "trials_in_r²SCAN": [{"kick_eV": 15.79, "outcome": "the Si turned back", "after_fs": 152, "steps_calculated": 118, "highest_rise_of_its_centre_with_any_ligands_still_near_it_Å": 1.91, "gained_by_changes_of_spin_state_eV": 0.08, "drift_of_the_total_energy_%_of_the_kick": 2.4}, {"kick_eV": 20.37, "outcome": "SiF₃ comes clear, but would fall back", "after_fs": 238, "steps_calculated": 246, "highest_rise_of_its_centre_with_any_ligands_still_near_it_Å": 6.86, "kinetic_energy_along_the_normal_eV": 1.95, "binding_that_remains_eV": 2.43, "spare_eV": -0.57, "gained_by_changes_of_spin_state_eV": 0.02, "drift_of_the_total_energy_%_of_the_kick": 1.3}, {"kick_eV": 20.98, "outcome": "SiF₃ leaves, and is so stretched that it may come apart", "after_fs": 182, "steps_calculated": 187, "highest_rise_of_its_centre_with_any_ligands_still_near_it_Å": 5.95, "kinetic_energy_along_the_normal_eV": 2.64, "binding_that_remains_eV": 2.07, "spare_eV": 0.55, "gained_by_changes_of_spin_state_eV": 0.02, "drift_of_the_total_energy_%_of_the_kick": 0.3}, {"kick_eV": 21.6, "outcome": "SiF₃ leaves, and is so stretched that it may come apart", "after_fs": 187, "steps_calculated": 191, "highest_rise_of_its_centre_with_any_ligands_still_near_it_Å": 6.14, "kinetic_energy_along_the_normal_eV": 2.81, "binding_that_remains_eV": 2.26, "spare_eV": 0.56, "gained_by_changes_of_spin_state_eV": 0.02, "drift_of_the_total_energy_%_of_the_kick": -0.3}, {"kick_eV": 26.27, "outcome": "SiF₂ leaves", "after_fs": 182, "steps_calculated": 195, "highest_rise_of_its_centre_with_any_ligands_still_near_it_Å": 6.85, "kinetic_energy_along_the_normal_eV": 4.07, "binding_that_remains_eV": -0.04, "spare_eV": 4.11, "gained_by_changes_of_spin_state_eV": 0.07, "drift_of_the_total_energy_%_of_the_kick": -0.1}, {"kick_eV": 28.69, "outcome": "SiF₂ leaves", "after_fs": 169, "steps_calculated": 192, "highest_rise_of_its_centre_with_any_ligands_still_near_it_Å": 6.45, "kinetic_energy_along_the_normal_eV": 3.92, "binding_that_remains_eV": -0.08, "spare_eV": 4.0, "gained_by_changes_of_spin_state_eV": 0.07, "drift_of_the_total_energy_%_of_the_kick": 0.0}], "the_slowest_flight_that_left": {"about": "In r²SCAN, after the kick of 20.98 eV. The rise, the kinetic energy and the pull are along the normal, for the centre of mass of the kicked atoms with any ligands that hung on them, less any that have broken away. Their moment is that within the PAW spheres, which hold only part of it.", "columns": ["fs", "rise_Å", "kinetic_energy_eV", "the_cell's_potential_energy_eV", "pull_back_eV_per_Å", "moment_μB"], "rows": [[10.88, 0.52, 6.37, 7.45, 3.78, 0.21], [22.77, 1.0, 5.21, 11.23, 1.66, 0.47], [35.84, 1.51, 5.11, 13.2, -0.09, 0.03], [49.69, 2.03, 4.55, 14.58, 1.94, 0.02], [64.37, 2.53, 3.44, 13.33, 1.86, 0.11], [79.89, 3.05, 4.88, 12.1, -2.74, 0.24], [92.44, 3.52, 4.35, 13.49, 3.04, 0.32], [108.06, 4.01, 2.69, 12.76, 3.57, 0.0], [127.37, 4.5, 2.69, 13.05, -6.18, 0.0], [143.49, 5.01, 3.4, 13.18, 1.98, 0.0], [160.86, 5.5, 2.06, 13.22, 2.77, 0.0]], "hardest_pull_eV_per_Å": 6.29, "at_a_rise_of_Å": 0.32, "as_SiF₃_comes_clear": {"angle_from_the_normal_deg": 10, "kinetic_energy_of_its_sideways_motion_eV": 0.08, "kinetic_energy_of_its_rotation_and_vibration_eV": 2.55, "kinetic_energy_of_the_slab_eV": 2.52, "largest_move_of_an_atom_of_the_slab_Å": 2.09}}, "least_energy_of_a_particle_that_could_give_the_kick": {"about": "By the kinematics of one elastic head-on collision, from the r²SCAN threshold. They hold only for one direct hit from behind the atom, as by an electron that has crossed a thin foil, and aren't thresholds for a plasma's ions.", "an_ion_eV": {"He": 47.4, "Ne": 21.2, "Ar": 21.3, "Kr": 27.5, "Xe": 35.6}, "an_electron_keV": 218.0}, "tests_of_the_method": {"The frozen removal energy in r²SCAN on a shifted 2×2 mesh": {"eV": 20.28, "difference_eV": 0.0, "difference_%": 0.0}, "The frozen removal energy in r²SCAN with harder or semicore PAW files at 600 eV": {"eV": 20.33, "difference_eV": 0.05, "difference_%": 0.3}}, "structure": {"about": "In Å, with atoms counted from 0.", "cell": [[10.728, 0.0, 0.0], [0.593, 10.854, 0.0], [0.0, 0.0, 25.5]], "symbols": ["Si", "N", "Si", "N", "N", "N", "N", "Si", "N", "Si", "Si", "N", "N", "Si", "N", "Si", "N", "Si", "Si", "Si", "N", "N", "Si", "N", "N", "N", "H", "H", "H", "H", "H", "H", "H", "H", "H", "H", "H", "H", "H", "N", "N", "Si", "N", "Si", "N", "Si", "N", "Si", "N", "Si", "Si", "N", "Si", "N", "N", "Si", "Si", "Si", "N", "N", "N", "N", "N", "H", "H", "H", "H", "H", "H", "H", "H", "F", "F", "F", "Si", "Si", "N", "N", "N", "Si", "Si", "Si", "N", "Si", "Si", "N", "Si", "N", "N", "N", "N", "N", "N", "N", "H", "H", "H", "H", "H", "F", "F", "Si", "Si", "N", "N", "N", "H", "F", "H", "F", "H", "H", "H", "N", "N", "H", "H", "H", "H", "H", "F"], "positions": [[1.007, 4.578, 2.898], [3.734, 6.919, 3.282], [5.192, 1.868, 3.478], [8.811, 6.255, 3.483], [3.711, 2.662, 3.536], [5.474, 0.144, 3.553], [0.959, 6.191, 3.706], [7.428, 7.49, 3.714], [8.138, 0.096, 3.828], [2.231, 7.385, 3.867], [4.791, 5.75, 3.882], [10.335, 8.554, 4.019], [1.193, 3.546, 4.276], [10.277, 6.88, 4.401], [3.258, 10.443, 4.433], [10.619, 2.415, 4.501], [6.178, 6.616, 4.522], [6.696, 0.455, 4.708], [2.89, 3.427, 4.774], [9.291, 9.658, 4.783], [6.376, 2.136, 4.84], [7.897, 8.588, 4.904], [8.696, 4.95, 4.914], [9.094, 3.269, 4.985], [3.942, 4.813, 5.137], [2.371, 7.853, 5.543], [3.997, 7.335, 2.398], [3.483, 2.948, 2.589], [6.258, 10.457, 2.727], [11.187, 8.916, 3.608], [8.732, 0.884, 3.606], [2.967, 10.382, 3.474], [10.494, 4.26, 2.169], [2.188, 4.547, 2.0], [5.754, 2.33, 2.18], [6.981, 8.052, 2.418], [1.956, 8.568, 3.009], [5.228, 4.858, 2.786], [10.335, 1.802, 3.178], [0.403, 1.186, 5.475], [9.847, 5.93, 5.787], [7.562, 2.964, 5.794], [7.292, 4.697, 5.941], [6.699, 8.984, 6.155], [3.007, 2.16, 5.955], [6.474, 6.202, 6.233], [7.194, 10.646, 6.315], [10.81, 0.14, 6.821], [7.149, 7.625, 7.17], [8.569, 11.133, 7.26], [10.073, 5.607, 7.437], [8.199, 2.017, 7.124], [3.626, 2.223, 7.574], [10.619, 3.964, 7.791], [4.651, 3.578, 7.588], [9.568, 2.556, 8.149], [8.057, -1.093, 10.087], [7.907, 7.211, 8.657], [7.573, 0.012, 8.909], [8.696, 5.751, 8.424], [8.776, 3.064, 9.593], [2.258, 2.553, 8.579], [13.765, -4.016, 11.565], [8.01, 2.489, 9.925], [5.071, 3.751, 8.52], [13.691, -3.834, 10.562], [14.752, -3.927, 11.805], [8.488, 4.928, 9.003], [-0.203, 1.388, 11.109], [6.833, 0.658, 9.185], [13.286, -3.241, 12.025], [9.278, -0.507, 10.931], [6.812, 6.92, 9.813], [6.886, -1.269, 11.136], [2.066, 0.783, 5.524], [3.298, 9.305, 5.767], [4.934, 8.92, 6.309], [9.86, 10.231, 6.457], [2.354, 10.421, 6.768], [4.024, 4.977, 6.857], [1.966, 6.954, 7.108], [4.7, 7.927, 7.76], [3.036, 7.786, 8.15], [10.702, 7.807, 9.287], [4.586, 10.598, 9.344], [5.203, 9.001, 9.06], [1.283, 1.317, 9.311], [10.607, 1.129, 8.255], [2.329, -0.01, 9.68], [11.136, 6.918, 7.875], [9.054, 8.313, 9.304], [4.399, 0.806, 8.089], [2.366, 5.231, 7.262], [5.058, 6.269, 7.234], [2.657, 8.604, 8.622], [1.942, -0.575, 10.432], [5.622, 8.603, 9.895], [5.136, 0.487, 7.452], [4.725, 4.625, 10.833], [11.501, 9.202, 9.103], [5.353, 11.041, 10.695], [1.537, 4.089, 8.293], [-0.201, 6.7, 12.259], [11.962, 5.231, 12.475], [0.619, 1.905, 10.803], [-1.35, 5.455, 12.54], [-2.314, 5.719, 12.685], [-1.361, 7.867, 12.177], [12.9, 5.607, 12.249], [0.596, 7.385, 13.501], [9.374, 3.343, 10.366], [1.298, 1.897, 11.561], [-1.153, 4.524, 12.873], [0.494, 7.059, 10.708], [5.481, 4.05, 10.463], [6.344, 4.575, 10.589], [1.248, 4.925, 13.446], [5.533, 3.22, 11.053], [1.077, 4.424, 11.869], [1.269, 6.449, 10.469], [1.616, 4.744, 9.777]], "held_atoms": [0, 1, 2, 3, 4, 5, 6, 7, 8, 9, 10, 11, 12, 13, 14, 15, 16, 17, 18, 19, 20, 21, 22, 23, 24, 25, 26, 27, 28, 29, 30, 31, 32, 33, 34, 35, 36, 37, 38], "kicked_atoms": [56], "direction_of_the_kick": [0, 0, 1], "moves_of_over_0.2_Å_by_the_end_of_the_trial_at_20.98_eV": {"Si 56": [-0.28, -0.1, 6.12], "Si 57": [0.01, 0.22, -0.08], "N 58": [0.37, -0.71, -0.2], "N 59": [0.01, 0.22, 0.05], "N 62": [0.63, 0.49, 0.56], "H 63": [-0.15, 0.21, -0.07], "H 65": [1.24, 0.0, 0.75], "H 66": [0.28, 0.34, 1.12], "H 67": [-0.21, 0.22, -0.09], "H 68": [-0.21, -0.05, -0.13], "H 69": [1.61, -1.24, 0.46], "H 70": [0.96, 0.71, -0.05], "F 71": [-0.01, -0.98, 5.62], "F 73": [0.17, -2.84, 6.04], "Si 83": [-0.13, 0.3, -0.12], "N 88": [0.17, 0.11, 0.16], "N 90": [-0.04, 0.27, -0.19], "H 95": [0.18, 0.03, 0.1], "H 96": [0.16, 0.09, -0.21], "H 97": [0.2, 0.23, 0.14], "H 98": [-0.01, -0.41, 0.19], "F 100": [0.24, -0.26, -0.03], "Si 102": [0.28, -0.17, -0.18], "N 103": [0.49, 0.24, -0.23], "N 105": [-0.04, 0.14, -0.37], "H 106": [0.28, 0.05, 0.26], "F 107": [-1.42, 1.67, 2.57], "H 108": [0.31, 0.59, -0.11], "H 111": [-0.31, -0.05, 0.14], "H 112": [-0.83, 1.11, -1.53], "N 113": [-0.07, 0.23, -0.12], "N 114": [-0.03, -0.4, 0.12], "H 115": [-0.08, -0.81, 0.59], "H 116": [0.7, 0.08, -0.32], "H 117": [-0.37, -0.55, -0.34], "H 118": [0.76, 0.38, -0.4], "H 119": [0.01, 0.39, -0.24]}}, "notes_on_the_results": {"doubts": ["At 20.37 eV, SiF₃ came clear with no moment, though it has an odd number of electrons when neutral. So it's probably an ion there, and the binding that remains, 2.43 eV (12% of the kick), includes the cost of making it neutral. As an ion, it may leave after a weaker kick."]}, "run_times": ["r²SCAN relaxation in VASP (121 atoms): 626 s on 32 vCPUs (AMD EPYC).", "single point in VASP (r²SCAN), 11 runs (117 to 121 atoms): 64 to 583 s each on 32 vCPUs (AMD EPYC, Intel Xeon).", "single points of a free atom or molecule in VASP, in several spin states (r²SCAN), 7 runs (1 to 4 atoms): 33 to 154 s each on 16 vCPUs (AMD EPYC, Intel Xeon).", "a leg of a r²SCAN trajectory in VASP, 27 runs (121 atoms): 1,511 to 5,133 s each on 32 vCPUs (AMD EPYC, Intel Xeon).", "single points in VASP (r²SCAN, r²SCAN+rVV10, PBEsol, RPBE), 2 runs (120 to 121 atoms): 136 to 238 s each on 32 vCPUs (AMD EPYC).", "single points of a free atom or molecule in VASP, in several spin states (r²SCAN, r²SCAN+rVV10, PBEsol, RPBE) (1 atoms): 51 s on 16 vCPUs (AMD EPYC).", "r²SCAN single point in VASP, with Bader's charges by critic2 (121 atoms): 113 s on 32 vCPUs (AMD EPYC).", "single points in VASP (r²SCAN, HSE06), 2 runs (120 to 121 atoms): 330 to 2,513 s each on 32 vCPUs (AMD EPYC, Intel Xeon).", "single points of a free atom or molecule in VASP, in several spin states (r²SCAN, HSE06) (1 atoms): 46 s on 16 vCPUs (AMD EPYC)."]}